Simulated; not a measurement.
{"formula": "CaRh", "space_group": "Cmcm", "property": "plasma frequency and Fermi velocity", "method": {"name": "r²SCAN", "program": "The DFT code and BoltzTraP2 26.3.1", "known_error": "In our tests on 28 metals, its plasma frequencies missed the measured ones by 13% in the median and were mostly too high, most of all in the magnets Fe and FeSn, at 1.7 and 2.6 times the measured."}, "notes": ["BoltzTraP2 interpolated the bands from 295 irreducible k-points. The sums over the Fermi surface are at 300 K, without spin–orbit coupling. The plasma frequency is Drude's, unscreened. All electrons are taken to have one mean free path λ, which isn't calculated. Correlations that make electrons heavier are left out.", "These are the figures of the magnetic order that is given, and can change much with that order."], "caution": "The crystal's structure or ground state is in some doubt; see the notes after the results.", "structure": {"cell": {"a": 8.618, "b": 7.109, "c": 5.362}, "sites": [["Ca", "8g", 0.184, 0.3433, 0.25], ["Rh", "4a", 0, 0, 0], ["Rh", "4c", 0, 0.6845, 0.25]], "relaxed_in": "r²SCAN", "starting_structure": "a calculated one from the Alexandria database"}, "values": {"plasma_frequency_eV": 4.11, "rms_fermi_velocity_1e5_m_per_s": 5.44, "resistivity_times_mean_free_path_1e-16_ohm_m2": 16.9, "lowest_plasma_frequency_eV": 1.19, "highest_plasma_frequency_eV": 5.07, "resistivity_times_mean_free_path_along_best_axis_1e-16_ohm_m2": 11.0, "resistivity_times_mean_free_path_along_worst_axis_1e-16_ohm_m2": 161}, "ground_state": {"method": "r²SCAN", "program": "dft", "energy_above_hull_meV_per_atom": 48, "magnetic_order": "antiferromagnetic", "kind_of_order_is_decided_in_this_method": false}, "notes_on_the_results": {"notes": ["The plasma frequency is 5.07 eV along c, 4.85 along b and 1.19 along a, with a root mean square of 4.11. On their own k-mesh, these sums have 0.45 states per eV and atom at the Fermi level.", "The resistivity times λ is 11.0 × 10⁻¹⁶ Ω m² along c, 12.3 along b and 161 along a, with a harmonic mean of 16.9.", "The remaining notes are on the crystal's structure and ground state.", "The magnetic order is undecided, since the lowest states are too close to rank with confidence. DFT often gives a metal weak moments that the real one lacks, so this one's may not be real."]}, "run_times": {"this_property": ["r²SCAN single point with band energies, 5 runs (16 atoms, 288 k-points, spin-polarised): from 25 s (bands at 54 k-points) to 80 s (bands at 320 k-points) on 16 vCPUs (AMD EPYC), summing to 5.1 min.", "BoltzTraP2, band interpolation and Boltzmann transport, 3 runs (16 atoms, 18 bands): from 4 s (295 irreducible k-points) to 6 s (120 irreducible k-points) on 4 vCPUs (AMD EPYC), summing to 15 s.", "Together these used 82 vCPU-minutes."]}}